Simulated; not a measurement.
{"formula": "MgGa2SnAs4", "space_group": "I-42m", "property": "second-order optical susceptibility", "method": {"name": "r²SCAN perturbation theory to third order, for the electrons at low frequency with the ions held, on the structure from r²SCAN+rVV10", "program": "The DFT code, with our own scripts for the figures over directions", "known_error": "In our tests on CdTe, ZnGeP₂, GaAs and ZnO, whose gaps in r²SCAN are under 1.5 eV, the largest entries were 1.2, 1.2, 1.35 and 3.2 times those measured with infrared light (ZnO's by Zu et al., arXiv:2304.14532), and a smaller entry was far rougher."}, "notes": ["The response has local fields but no excitons, and keeps r²SCAN's own gap, which is about 0.8 eV on its k-mesh, though a mesh can miss the band edges.", "d is half of χ⁽²⁾, in Voigt's notation with x, y and z along a, b and c. Symmetry, and Kleinman's at low frequency, gives the entries that aren't listed, and all change sign in the inverted crystal.", "A powder's d is Kurtz and Perry's root mean square over orientations, which ignores phase matching. The largest d is a size, without its sign.", "A direction in square brackets is a lattice vector's.", "The values leave out spin–orbit coupling.", "The remaining notes are on the crystal's structure and ground state.", "With spin–orbit coupling a gap in r²SCAN+rVV10 is usually too narrow, so it needn't be nearer the real one than the gap without."], "caution": "The crystal's structure or ground state is in some doubt; see the notes after the results.", "values": {"powder_d_pm_per_V": 101, "largest_d_with_pump_and_harmonic_polarised_alike_pm_per_V": 139, "light_polarised_for_that_d": "along [221]", "d_pm_per_V": {"d14": 120}, "refractive_indices_for_light_polarised": {"across c": 3.304, "along c": 3.35}, "miller_ratio_pm_per_V": 0.101}, "structure": {"cell": {"a": 5.819, "c": 11.735}, "sites": [["Mg", "2a", 0, 0, 0], ["Ga", "4d", 0, 0.5, 0.25], ["Sn", "2b", 0, 0, 0.5], ["As", "8i", 0.2471, 0.2471, 0.1333]], "relaxed_in": "r²SCAN+rVV10", "starting_structure": "a calculated one from the Alexandria database"}, "ground_state": {"method": "r²SCAN+rVV10", "program": "dft", "energy_above_hull_meV_per_atom": 24, "magnetic_order": "none"}, "notes_on_the_results": {"notes": ["Miller's ratio is the powder's d over the cube of the mean linear susceptibility. The run bounds its own numerical error at 0.04 pm/V in an entry of d.", "The remaining notes are on the crystal's structure and ground state.", "At its size, the gap in r²SCAN+rVV10 is typically 20 to 40% too narrow, by our tests, and can be under half the real one."]}, "run_times": {"this_property": ["r²SCAN DFPT Raman tensors and χ⁽²⁾ with their ground state (8 atoms, 4×4×4 k-mesh, 9×9×9 k-mesh for the density and further k-points of its own for the field's response): 12 min on 16 vCPUs (AMD EPYC)."]}}